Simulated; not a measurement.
{"formula": "K4OI2", "space_group": "I4/mmm", "property": "spin–orbit splittings at the band edges", "method": {"name": "r²SCAN with spin–orbit coupling", "program": "dft", "known_error": "In our tests on 11 semiconductors with no atom heavier than tellurium, r²SCAN's split-off energies were typically 5% under the measured ones (in Carrier and Wei, arXiv:cond-mat/0403409), while its gaps are usually too narrow, and its spin splittings have had only one test against measurement (Sakano et al., arXiv:1205.3005)."}, "notes": ["The bands, and so the gap, were made self-consistent with spin–orbit coupling, with no atom moved.", "The crystal has an inversion, which with time reversal keeps every level twofold, so no band's spins are split.", "The remaining notes are on the crystal's structure and ground state.", "The gap in r²SCAN+rVV10 is typically 20 to 30% too narrow, by our tests."], "structure": {"cell": {"a": 5.215, "c": 17.321}, "sites": [["K", "4c", 0, 0.5, 0], ["K", "4e", 0, 0, 0.1478], ["O", "2a", 0, 0, 0], ["I", "4e", 0, 0, 0.3527]], "relaxed_in": "r²SCAN+rVV10", "starting_structure": "a calculated one from the Materials Project"}, "values": {"r²SCAN_gap_without_the_coupling_eV": 1.83, "r²SCAN_gap_with_the_coupling_eV": 1.82, "valence_top_at": "Γ", "conduction_bottom_at": "Γ", "valence_spin_splitting_meV": 0, "valence_spin_splitting_coefficient_α_eV_Å": 0, "conduction_spin_splitting_meV": 0, "conduction_spin_splitting_coefficient_α_eV_Å": 0}, "ground_state": {"method": "r²SCAN+rVV10", "program": "dft", "energy_above_hull_meV_per_atom": 0, "magnetic_order": "none"}, "notes_on_the_results": {"notes": ["Without the coupling, neither edge is a threefold level that lies clear of the other bands, so no split-off energy is given."]}, "run_times": {"this_property": ["r²SCAN single point, 2 runs (7 atoms): 5 s (36 k-points) and 6 s (147 k-points) on 4 vCPUs (AMD EPYC).", "r²SCAN single point with band energies, 2 runs (7 atoms, 36 k-points): 4 s (bands at 4 k-points) and 12 s (bands at 49 k-points) on 4 vCPUs (AMD EPYC).", "r²SCAN+SOC single point with band energies (7 atoms, 36 k-points, with a search for the band edges over many further k-points): 9 s on 16 vCPUs (AMD EPYC).", "Together these used 4.2 vCPU-minutes."]}}